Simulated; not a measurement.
{"formula": "Ag2ZnSiSe4", "space_group": "I-4", "property": "point defect", "of": {"defect": "Se vacancy"}, "method": {"name": "r²SCAN supercell at one k-point, searched from several starting structures in PBEsol, corrected for its size, and set against HSE06's band edges", "program": "VASP 6.6.1, with our DFT code for the band edges and the permittivity, and pydefect 0.10.1 for the correction", "known_error": "Seven anion vacancies' levels were 0.6 eV from measured ones on average; formation energies were 0.5 eV off for Schottky and Frenkel pairs, nearly all in halides, and a like calculation of neutral oxygen vacancies was 0.8 eV off."}, "notes": ["Charges from +2 to 0 were calculated, in a supercell of 48 atoms whose images lie 10.9 Å apart. There, at one mean-value k-point, away from Γ, VASP relaxed seven defect structures with PBEsol, and then, with r²SCAN, the best at each charge that the defect held. A relaxation stops, often at its first step in the second functional, once it is predicted to gain under 4 meV more in the first or 8 meV in the second, and that gain is counted. One that runs out of steps may have up to 50 meV left. The size correction (after Kumagai and Oba) uses a static permittivity of 9.5 to 10.0 by axis.", "Only the nearest neighbours are listed, so longer bonds may be left out.", "The remaining notes are on the crystal's structure and ground state.", "r²SCAN puts Cu's and Ag's filled d levels too high, so such a compound's gap is typically 0.6 to 1.1 eV too narrow, and can close."], "caution": "Some of these results are doubtful; see the notes after them.", "values": {"host_band_gap_eV": 1.97, "stable_charges": null, "transition_levels": [{"charges": "+2/0", "above_valence_band_eV": 0.58, "below_conduction_band_eV": 1.39}], "formation_energy_with_fermi_level_at_valence_band_top_eV": {"+2": 0.65, "+1": 1.55, "0": 1.81}, "formation_energy_with_fermi_level_in_mid_gap_eV": 1.81, "growth_for_these_energies": {"favours_the_defect": "most", "chemical_potentials_from_elements_at_0_K_eV": {"Se": -0.54}, "in_equilibrium_with": ["the phases into which the crystal would decompose, in its place", "elemental Ag", "solid ZnSe from the Materials Project", "solid SiSe₂ (structure by analogy)"]}, "opposite_growth": {"chemical_potentials_from_elements_at_0_K_eV": {"Se": 0.0}, "in_equilibrium_with": ["the phases into which the crystal would decompose, in its place", "elemental Se"], "adds_to_formation_energy_eV": 0.54}, "capture_of_a_carrier": {"charge_before": 2, "captures": "electron", "zero_phonon_line_eV": 1.07, "relaxation_energy_eV": 0.49, "mean_phonon_energy_meV": 24, "huang_rhys_factor": 20.1, "classical_barrier_to_nonradiative_capture_eV": 0.17, "emission_peak_if_radiative_eV": 0.58, "emission_width_at_300_K_eV": 0.39}}, "structure": {"cell": {"a": 5.981, "c": 10.79}, "sites": [["Ag", "2a", 0, 0, 0], ["Ag", "2c", 0, 0.5, 0.25], ["Zn", "2b", 0, 0, 0.5], ["Si", "2d", 0, 0.5, 0.75], ["Se", "8g", 0.2096, 0.2645, 0.6295]], "relaxed_in": "r²SCAN", "starting_structure": "a calculated one, made by putting other elements into a structure from the Materials Project or the Crystallography Open Database and relaxing it with the learned potential PET-OMat"}, "ground_state": {"method": "r²SCAN", "program": "our DFT code", "energy_above_hull_meV_per_atom": 6, "magnetic_order": "none"}, "notes_on_the_results": {"notes": ["Aligned by the mean electrostatic potential, HSE06's valence-band top lies 0.38 eV below r²SCAN's, and its conduction-band bottom 0.21 eV above r²SCAN's, whose gap is 1.38 eV with the supercell's settings. Unless it is said below, a deep level stays put while those edges move, so its depth changes by that edge's shift.", "The level (+2/0) takes more than one electron at once (negative U), and there the charge +1 lies 0.32 eV higher.", "At a charge of +2, its nearest Si (at first 2.29 Å away) moves about 0.95 Å outwards, its nearest Zn (at first 2.45 Å away) moves about 0.8 Å outwards, and its 2 nearest Ag (at first 2.64 to 2.69 Å away) move about 0.75 Å outwards. At a charge of 0, one Ag atom nearby moves 1.4 Å towards the site, and then has 1 Si at 2.51 Å, 1 Se at 2.87 Å and 1 Ag at 2.96 Å.", "These energies put the crystal 6 meV per atom above its competing phases of other formulas, which is within the functional's error, so it is taken as level with them, which narrows the chemical potentials' range or fixes them.", "At a charge of +2 the defect can capture an electron from the conduction-band bottom, which frees 1.07 eV. The atoms then move, by 5.2 amu^½ Å in mass-weighted distance, and give 0.49 eV to phonons, so the emission peaks at 0.58 eV. Of that relaxation, 0.05 eV is the correction for the cell's size, mostly for the ions' polarisation beyond it. The motion and its forces are only those within the cell. By the forces that set off that motion, the phonons' mean energy is 24 meV, and so the Huang–Rhys factor is 20. That makes the band 0.26 eV wide at half its height in the cold, and 0.39 eV at 300 K. The two states' parabolas cross 0.17 eV up, which is the classical barrier to capture without light. Any error in HSE06's gap passes into these energies. This capture is at the level (+2/+1), 0.90 eV above the valence-band top and 1.07 eV below the conduction-band bottom. That isn't among the levels above, since the state at a charge of +1 misses being stable by 0.32 eV where it comes nearest. In that state, with one unpaired electron and 59% of the atoms' spin on one Si, one Se and one Ag, one Si atom nearby moves 1.3 Å away from the site, and then has 3 Se at 2.30 Å and 1 Ag at 2.57 Å. Stiff modes rule the phonons' mean energy, so the Huang–Rhys factor is a lower bound. In our tests in GaN, this method's emission peaks were 0.15 to 0.9 eV too low.", "No run was made at a negative charge, since the search stops where PBEsol shows no level of the defect's own for more electrons, so such a state isn't ruled out.", "A separate search, for the crystal's doping limits, found this defect lower, with a formation energy at the valence-band top of 3.55 eV at a charge of −1 and 5.44 eV at −2. So which charges are stable isn't settled, nor is any level or energy that this undercuts.", "These numbers aren't settled, and are only for information. The charges that came out stable are +2 and 0."]}, "run_times": {"this_property": ["Our DFT code, r²SCAN single point (8 atoms, 4×4×4 k-mesh): 10 s on 4 vCPUs (AMD EPYC).", "Our DFT code, HSE06 single point with band energies (8 atoms, 75 k-points, bands at 2 k-points): 57 s on 16 vCPUs (AMD EPYC).", "Our DFT code, r²SCAN single point with band energies (8 atoms, 5×5×5 k-mesh, bands at 4 k-points): 11 s on 4 vCPUs (AMD EPYC).", "Our DFT code, r²SCAN DFPT Γ-point phonons, permittivity and Born charges with their ground state (8 atoms, 128 k-points, further k-points of its own for the field's response): 70 s on 16 vCPUs (AMD EPYC).", "pydefect, finite-size charge corrections, 8 runs: 2 to 3 s each on 4 vCPUs (AMD EPYC), summing to 22 s.", "Its runs, timed or not, include those on the perfect crystal, and any on an element, but not those behind its hull of competing phases."]}}